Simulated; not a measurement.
{"material": "β-AlGaO₃/β-AlIn₀.₂₅Ga₀.₇₅O₃ on β-Ga₂O₃(001)", "family": "junctions of β-Ga₂O₃'s alloys", "design": {"substrate": "beta-Ga2O3", "face": "001", "first": "beta-AlGaO3", "second": "beta-AlIn0.25Ga0.75O3"}, "junction": "β-AlGaO₃/β-AlIn₀.₂₅Ga₀.₇₅O₃ on β-Ga₂O₃(001)", "structure": "β-gallia", "substrate": "β-Ga₂O₃", "face": "(001)", "method": {"program": "dft", "version": "0.2.0 for most permittivities and relaxations of superlattices", "settings": "PAW at 520 eV. Each layer is relaxed in r²SCAN as a strained bulk crystal. Its band edges are those of a dielectric-dependent hybrid, which is PBE0 with its share of exact exchange set once to the inverse of the layer's electronic permittivity in r²SCAN. r²SCAN adds the shifts from a finer k-mesh and from spin–orbit coupling. The potentials at the atoms of an r²SCAN superlattice line up the two layers, whose middles are held while the interfaces relax, and the barriers are the mean of its two interfaces'."}, "check_against_measurements": {"summary": "The barrier for electrons was compared with 10 measured junctions of β-(Al,Ga)₂O₃ on β-Ga₂O₃ (Bhuiyan et al., 2020, 2021 and 2023; Wakabayashi et al., 2018), each a valence offset from photoemission plus measured gaps, with up to 52% Al, which was rounded to eighths. Its mean error was 0.07 eV in a value and 0.12 eV in a change between two junctions, but nine of the ten come from one laboratory and are uncertain by 0.15 to 0.2 eV, and four are on (100), which isn't offered here since its calculated value depends by up to 0.2 eV on where the alloy's cell is cut. The barrier for holes, on which the type of alignment rests, failed its check, and the face's effect, alloys with In or more Al, other substrates and the gaps are unchecked.", "properties": {"barrier for electrons": {"bar": "met", "least_change_taken_as_resolved": "0.2 eV"}}, "failed": {"barrier for holes": "an error in a change of 0.133 eV, against a bar of 0.06 and 0.125 for predicting no change"}}, "warnings": "An alloy is one small ordered cell, the interfaces are undoped, and the atoms don't vibrate. Whether a layer could be grown, or would relax its strain, separate or take another structure, is untested.", "definitions": "The barrier for electrons is the second layer's conduction edge less the first's, and that for holes is the first's valence edge less the second's. Of the four methods, the last is the result, and the only one that the check against measurements speaks of. The substrate only sets the lattice in the plane. Strain is positive under tension, against a lattice that in an alloy is interpolated linearly between calculated ones.", "barriers_from_the_first_layer_into_the_second_eV": {"r²SCAN": {"electrons": -0.336, "holes": 0.062}, "HSE06": {"electrons": -0.356, "holes": 0.06}, "dielectric-dependent hybrid": {"electrons": -0.377, "holes": 0.038}, "that hybrid with spin–orbit coupling": {"electrons": -0.376, "holes": 0.039}}, "calculated_alignment": "between straddling and staggered, as one barrier is under 0.1 eV", "layers": [{"material": "β-AlGaO₃", "is_an_ordered_model_of_an_alloy": true, "strains_along_the_cell_vectors_in_the_plane_percent": [1.85, 2.19], "principal_strains_in_the_plane_percent": [1.85, 2.19], "strain_along_the_growth_percent": -1.2, "mean_bonds_A": {"Al–O": 1.953, "Ga–O in tetrahedra": 1.854}, "electronic_permittivity_r2scan": 3.37, "share_of_exact_exchange": 0.297, "orbitals_of_the_edges_r2scan": {"valence": {"O 2p": 0.987, "Ga 3d": 0.01}, "conduction": {"O 2s": 0.306, "O 2p": 0.055, "Al 3s": 0.208, "Ga 4s": 0.427}}, "gap_eV": {"r²SCAN": 3.703, "HSE06": 4.825, "dielectric-dependent hybrid": 6.044, "that hybrid with spin–orbit coupling": 6.044}, "structure_before_relaxing_A": {"symbols": ["O", "O", "O", "O", "O", "O", "O", "O", "O", "O", "O", "O", "Al", "Al", "Al", "Al", "Ga", "Ga", "Ga", "Ga"], "cell": [[12.254, 0.0, 0.0], [0.0, 3.039, 0.0], [-1.359069, 0.0, 5.479847]], "positions": [[1.872412, 0.0, 0.602783], [7.999412, 1.5195, 0.602783], [5.728703, 0.0, 1.408321], [11.855703, 1.5195, 1.408321], [9.540145, 0.0, 2.394693], [3.413145, 1.5195, 2.394693], [1.354786, 0.0, 3.085154], [7.481786, 1.5195, 3.085154], [5.166228, 0.0, 4.071526], [-0.960772, 1.5195, 4.071526], [9.022519, 0.0, 4.877064], [2.895519, 1.5195, 4.877064], [7.660892, 0.0, 1.720672], [1.533892, 1.5195, 1.720672], [3.234039, 0.0, 3.759175], [9.361039, 1.5195, 3.759175], [10.872531, 0.0, 1.123369], [4.745531, 1.5195, 1.123369], [0.0224, 0.0, 4.356478], [6.1494, 1.5195, 4.356478]]}, "structure_after_relaxing_A": {"symbols": ["O", "O", "O", "O", "O", "O", "O", "O", "O", "O", "O", "O", "Al", "Al", "Al", "Al", "Ga", "Ga", "Ga", "Ga"], "cell": [[12.254, 0.0, 0.0], [0.0, 3.039, 0.0], [-1.439284, 0.0, 5.479322]], "positions": [[1.796307, -0.0, 0.633096], [7.923307, 1.5195, 0.633096], [5.776248, -0.0, 1.439448], [11.903248, 1.5195, 1.439448], [9.463234, 0.0, 2.381078], [3.336234, 1.5195, 2.381078], [1.351483, -0.0, 3.098244], [7.478483, 1.5195, 3.098244], [5.038468, -0.0, 4.039874], [-1.088532, 1.5195, 4.039874], [9.01841, 0.0, 4.846226], [2.89141, 1.5195, 4.846226], [7.634538, -0.0, 1.730602], [1.507538, 1.5195, 1.730602], [3.180178, 0.0, 3.74872], [9.307178, 1.5195, 3.74872], [10.885902, -0.0, 1.147825], [4.758902, 1.5195, 1.147825], [-0.071186, 0.0, 4.331497], [6.055814, 1.5195, 4.331497]]}}, {"material": "β-AlIn₀.₂₅Ga₀.₇₅O₃", "is_an_ordered_model_of_an_alloy": true, "strains_along_the_cell_vectors_in_the_plane_percent": [0.34, 0.6], "principal_strains_in_the_plane_percent": [0.34, 0.6], "strain_along_the_growth_percent": 0.02, "mean_bonds_A": {"In–O": 2.133, "Al–O": 1.958, "Ga–O in tetrahedra": 1.843, "Al–O in tetrahedra": 1.798}, "electronic_permittivity_r2scan": 3.4, "share_of_exact_exchange": 0.294, "orbitals_of_the_edges_r2scan": {"valence": {"O 2p": 0.98, "Al 3p": 0.007}, "conduction": {"O 2s": 0.285, "O 2p": 0.09, "In 5s": 0.163, "Al 3s": 0.141, "Al 3p": 0.008, "Ga 4s": 0.298, "Ga 4p": 0.011}}, "gap_eV": {"r²SCAN": 3.428, "HSE06": 4.528, "dielectric-dependent hybrid": 5.705, "that hybrid with spin–orbit coupling": 5.706}, "structure_before_relaxing_A": {"symbols": ["O", "O", "O", "O", "O", "O", "O", "O", "O", "O", "O", "O", "In", "Al", "Al", "Al", "Ga", "Ga", "Al", "Ga"], "cell": [[12.254, 0.0, 0.0], [0.0, 3.039, 0.0], [-1.336968, 0.0, 5.59338]], "positions": [[1.874844, 0.0, 0.615272], [8.001844, 1.5195, 0.615272], [5.734383, 0.0, 1.437499], [11.861383, 1.5195, 1.437499], [9.549803, 0.0, 2.444307], [3.422803, 1.5195, 2.444307], [1.367229, 0.0, 3.149073], [7.494229, 1.5195, 3.149073], [5.182649, 0.0, 4.155881], [-0.944351, 1.5195, 4.155881], [9.042189, 0.0, 4.978108], [2.915189, 1.5195, 4.978108], [7.667832, 0.0, 1.756321], [1.540832, 1.5195, 1.756321], [3.2492, 0.0, 3.837059], [9.3762, 1.5195, 3.837059], [10.877062, 0.0, 1.146643], [4.750062, 1.5195, 1.146643], [0.039971, 0.0, 4.446737], [6.166971, 1.5195, 4.446737]]}, "structure_after_relaxing_A": {"symbols": ["O", "O", "O", "O", "O", "O", "O", "O", "O", "O", "O", "O", "In", "Al", "Al", "Al", "Ga", "Ga", "Al", "Ga"], "cell": [[12.254, 0.0, 0.0], [0.0, 3.039, 0.0], [-1.364949, 0.0, 5.610081]], "positions": [[1.808498, -0.0, 0.628786], [8.062343, 1.5195, 0.449334], [5.549561, -0.0, 1.362274], [11.947507, 1.5195, 1.499186], [9.696151, 0.0, 2.585628], [3.280902, 1.5195, 2.424053], [1.323047, 0.0, 3.18944], [7.573299, 1.5195, 3.324732], [5.024516, -0.0, 4.069079], [-0.863405, 1.5195, 4.240755], [9.226523, 0.0, 5.025425], [2.862748, 1.5195, 4.87673], [7.638249, 0.0, 1.789975], [1.497318, 1.5195, 1.775201], [3.146693, -0.0, 3.775803], [9.518249, 1.5195, 3.940424], [10.962778, 0.0, 1.209704], [4.560735, 1.5195, 1.061605], [0.041954, 0.0, 4.493204], [6.032838, 1.5195, 4.379474]]}}], "superlattice": {"thicknesses_A": {"β-AlGaO₃": 13.7, "β-AlIn₀.₂₅Ga₀.₇₅O₃": 14.0}, "atoms_held": [1, 4, 7, 10, 13, 16, 19, 21, 23, 25, 26, 28, 31, 34, 37, 39, 41, 44, 46, 48, 51, 53, 54, 56, 58, 60, 63, 66, 69, 72, 75, 78, 80, 82, 85, 88, 91, 93, 95, 98], "structure_before_relaxing_A": {"symbols": ["O", "O", "O", "O", "O", "O", "O", "O", "O", "O", "O", "O", "O", "O", "O", "O", "O", "O", "O", "O", "O", "O", "O", "O", "O", "O", "O", "O", "O", "O", "Al", "Al", "Al", "Al", "Al", "Al", "Al", "Al", "Al", "Al", "Ga", "Ga", "Ga", "Ga", "Ga", "Ga", "Ga", "Ga", "Ga", "Ga", "O", "O", "O", "O", "O", "O", "O", "O", "O", "O", "O", "O", "O", "O", "O", "O", "O", "O", "O", "O", "O", "O", "O", "O", "O", "O", "O", "O", "O", "O", "In", "In", "Al", "Al", "Al", "Al", "Al", "Al", "Al", "Al", "Ga", "Ga", "Ga", "Ga", "Al", "Al", "Al", "Ga", "Ga", "Ga"], "cell": [[12.254, 0.0, 0.0], [0.0, 3.039, 0.0], [5.243418, 0.0, 27.723508]], "positions": [[1.796307, 0.0, 0.633096], [12.611023, 0.0, 6.112418], [11.171739, 0.0, 11.59174], [7.923307, 1.5195, 0.633096], [6.484023, 1.5195, 6.112418], [5.044739, 1.5195, 11.59174], [5.776248, 0.0, 1.439448], [4.336964, 0.0, 6.91877], [2.89768, 0.0, 12.398092], [11.903248, 1.5195, 1.439448], [10.463964, 1.5195, 6.91877], [9.02468, 1.5195, 12.398092], [9.463234, 0.0, 2.381078], [8.02395, 0.0, 7.8604], [6.584666, 0.0, 13.339722], [3.336234, 1.5195, 2.381078], [1.89695, 1.5195, 7.8604], [12.711666, 1.5195, 13.339722], [1.351483, 0.0, 3.098244], [12.166199, 0.0, 8.577566], [7.478483, 1.5195, 3.098244], [6.039199, 1.5195, 8.577566], [5.038468, 0.0, 4.039874], [3.599184, 0.0, 9.519196], [11.165468, 1.5195, 4.039874], [9.726184, 1.5195, 9.519196], [9.01841, 0.0, 4.846226], [7.579126, 0.0, 10.325548], [2.89141, 1.5195, 4.846226], [13.706126, 1.5195, 10.325548], [7.634538, 0.0, 1.730602], [6.195254, 0.0, 7.209924], [4.75597, 0.0, 12.689246], [1.507538, 1.5195, 1.730602], [12.322254, 1.5195, 7.209924], [10.88297, 1.5195, 12.689246], [3.180178, 0.0, 3.74872], [13.994894, 0.0, 9.228042], [9.307178, 1.5195, 3.74872], [7.867894, 1.5195, 9.228042], [10.885902, 0.0, 1.147825], [9.446618, 0.0, 6.627147], [8.007334, 0.0, 12.106469], [4.758902, 1.5195, 1.147825], [3.319618, 1.5195, 6.627147], [14.134334, 1.5195, 12.106469], [12.182814, 0.0, 4.331497], [10.74353, 0.0, 9.810819], [6.055814, 1.5195, 4.331497], [4.61653, 1.5195, 9.810819], [9.781814, 0.0, 17.132131], [8.416865, 0.0, 22.742212], [3.781659, 1.5195, 16.952679], [14.67071, 1.5195, 22.56276], [13.522877, 0.0, 17.865619], [12.157928, 0.0, 23.4757], [7.666823, 1.5195, 18.002531], [6.301874, 1.5195, 23.612612], [5.415467, 0.0, 19.088973], [16.304518, 0.0, 24.699054], [11.254218, 1.5195, 18.927398], [9.889269, 1.5195, 24.537479], [10.661312, 0.0, 14.082704], [9.296363, 0.0, 19.692785], [7.931414, 0.0, 25.302866], [4.657564, 1.5195, 14.217996], [15.546615, 1.5195, 19.828077], [14.181666, 1.5195, 25.438158], [14.362781, 0.0, 14.962343], [12.997832, 0.0, 20.572424], [11.632883, 0.0, 26.182505], [8.47486, 1.5195, 15.134019], [7.109911, 1.5195, 20.7441], [5.744962, 1.5195, 26.354181], [6.310788, 0.0, 15.918689], [4.945839, 0.0, 21.52877], [15.83489, 0.0, 27.138851], [12.201013, 1.5195, 15.769994], [10.836064, 1.5195, 21.380075], [9.471115, 1.5195, 26.990156], [15.611565, 0.0, 18.29332], [14.246616, 0.0, 23.903401], [9.470634, 1.5195, 18.278546], [8.105685, 1.5195, 23.888627], [12.484958, 0.0, 14.669067], [11.120009, 0.0, 20.279148], [9.75506, 0.0, 25.889229], [6.602514, 1.5195, 14.833688], [5.237565, 1.5195, 20.443769], [16.126616, 1.5195, 26.05385], [6.682094, 0.0, 17.713049], [5.317145, 0.0, 23.32313], [12.534051, 1.5195, 17.56495], [11.169102, 1.5195, 23.175031], [9.380219, 0.0, 15.386468], [8.01527, 0.0, 20.996549], [6.650321, 0.0, 26.60663], [3.117103, 1.5195, 15.272738], [14.006154, 1.5195, 20.882819], [12.641205, 1.5195, 26.4929]]}, "structure_after_relaxing_A": {"symbols": ["O", "O", "O", "O", "O", "O", "O", "O", "O", "O", "O", "O", "O", "O", "O", "O", "O", "O", "O", "O", "O", "O", "O", "O", "O", "O", "O", "O", "O", "O", "Al", "Al", "Al", "Al", "Al", "Al", "Al", "Al", "Al", "Al", "Ga", "Ga", "Ga", "Ga", "Ga", "Ga", "Ga", "Ga", "Ga", "Ga", "O", "O", "O", "O", "O", "O", "O", "O", "O", "O", "O", "O", "O", "O", "O", "O", "O", "O", "O", "O", "O", "O", "O", "O", "O", "O", "O", "O", "O", "O", "In", "In", "Al", "Al", "Al", "Al", "Al", "Al", "Al", "Al", "Ga", "Ga", "Ga", "Ga", "Al", "Al", "Al", "Ga", "Ga", "Ga"], "cell": [[12.254, 0.0, 0.0], [0.0, 3.039, 0.0], [5.243418, 0.0, 27.723508]], "positions": [[1.784941, 0.0, 0.572021], [12.611023, 0.0, 6.112418], [11.146754, -0.0, 11.618439], [7.890382, 1.5195, 0.631246], [6.484023, 1.5195, 6.112418], [5.075468, 1.5195, 11.607722], [5.759772, 0.0, 1.405839], [4.336964, 0.0, 6.91877], [2.915652, -0.0, 12.423419], [11.913181, 1.5195, 1.468649], [10.463964, 1.5195, 6.91877], [9.01155, 1.5195, 12.409473], [9.455511, 0.0, 2.376792], [8.02395, 0.0, 7.8604], [6.636893, -0.0, 13.400018], [3.332236, 1.5195, 2.357785], [1.89695, 1.5195, 7.8604], [12.699659, 1.5195, 13.34346], [1.354291, 0.0, 3.088674], [12.166199, 0.0, 8.577566], [7.472545, 1.5195, 3.09475], [6.039199, 1.5195, 8.577566], [5.038493, 0.0, 4.029029], [3.599184, 0.0, 9.519196], [11.160254, 1.5195, 4.046273], [9.726184, 1.5195, 9.519196], [9.01841, 0.0, 4.846226], [7.578144, -0.0, 10.329867], [2.89141, 1.5195, 4.846226], [13.711101, 1.5195, 10.334881], [7.618586, -0.0, 1.732023], [6.195254, 0.0, 7.209924], [4.798644, -0.0, 12.725576], [1.51643, 1.5195, 1.692168], [12.322254, 1.5195, 7.209924], [10.852654, 1.5195, 12.72465], [3.172658, 0.0, 3.740244], [13.994894, 0.0, 9.228042], [9.305309, 1.5195, 3.749407], [7.867894, 1.5195, 9.228042], [10.90543, -0.0, 1.175732], [9.446618, 0.0, 6.627147], [8.010473, -0.0, 12.111761], [4.73993, 1.5195, 1.108518], [3.319618, 1.5195, 6.627147], [14.140465, 1.5195, 12.117307], [12.182814, 0.0, 4.331497], [10.744121, -0.0, 9.827007], [6.055814, 1.5195, 4.331497], [4.621986, 1.5195, 9.825119], [9.762058, 0.0, 17.120494], [8.416865, 0.0, 22.742212], [3.815225, 1.5195, 16.944296], [14.67071, 1.5195, 22.56276], [13.522877, 0.0, 17.865619], [12.154575, 0.0, 23.467044], [7.666823, 1.5195, 18.002531], [6.30945, 1.5195, 23.619544], [5.415467, 0.0, 19.088973], [16.288932, 0.0, 24.680256], [11.254218, 1.5195, 18.927398], [9.903239, 1.5195, 24.554773], [10.680447, -0.0, 14.111727], [9.296363, 0.0, 19.692785], [7.955689, -0.0, 25.320502], [4.653682, 1.5195, 14.075282], [15.546615, 1.5195, 19.828077], [14.173806, 1.5195, 25.470028], [14.394987, -0.0, 15.01217], [12.997832, 0.0, 20.572424], [11.681522, 0.0, 26.201848], [8.431506, 1.5195, 15.092346], [7.109911, 1.5195, 20.7441], [5.721607, 1.5195, 26.319228], [6.277455, 0.0, 15.888074], [4.945839, 0.0, 21.52877], [15.800215, 0.0, 27.108454], [12.210766, 1.5195, 15.783073], [10.836064, 1.5195, 21.380075], [9.557694, 1.5195, 27.04278], [15.611565, 0.0, 18.29332], [14.225822, -0.0, 23.913064], [9.470634, 1.5195, 18.278546], [8.121288, 1.5195, 23.895641], [12.527915, -0.0, 14.702151], [11.120009, 0.0, 20.279148], [9.795103, -0.0, 25.923597], [6.528743, 1.5195, 14.783072], [5.237565, 1.5195, 20.443769], [16.106255, 1.5195, 26.028309], [6.673041, 0.0, 17.693421], [5.317145, 0.0, 23.32313], [12.54113, 1.5195, 17.572453], [11.169102, 1.5195, 23.175031], [9.349664, -0.0, 15.378634], [8.01527, 0.0, 20.996549], [6.630163, 0.0, 26.565156], [3.181918, 1.5195, 15.241239], [14.006154, 1.5195, 20.882819], [12.666942, 1.5195, 26.589316]]}}, "run_times": ["r²SCAN relaxation of a strained layer in the DFT code (20 atoms): 17 s on 16 vCPUs (AMD EPYC).", "r²SCAN bands and permittivity of a strained layer in the DFT code (20 atoms): 202 s on 16 vCPUs (AMD EPYC).", "r²SCAN, HSE06, dielectric-dependent hybrid and spin–orbit levels of a strained layer in the DFT code (20 atoms): 48 s on 16 vCPUs (AMD EPYC).", "r²SCAN relaxation of a strained layer in the DFT code (20 atoms): 57 s on 16 vCPUs (Intel Xeon).", "r²SCAN bands and permittivity of a strained layer in the DFT code (20 atoms): 188 s on 16 vCPUs (AMD EPYC).", "r²SCAN, HSE06, dielectric-dependent hybrid and spin–orbit levels of a strained layer in the DFT code (20 atoms): 96 s on 16 vCPUs (AMD EPYC).", "r²SCAN relaxation of the superlattice (100 atoms): 102 s on 16 vCPUs (Intel Xeon)."]}